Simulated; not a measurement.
{"formula": "BaMoO3(SeO3)", "space_group": "P2_1/c", "property": "point defect", "of": {"defect": "O vacancy", "site": ["O", "4e", 0.1058, 0.6137, 0.0043]}, "method": {"name": "DD-RSH-CAM supercell at one k-point, with the atoms held where r²SCAN left them after a search in PBEsol, and corrected for its size", "program": "VASP 6.6.1, with our DFT code for the band gap and the permittivities, and pydefect 0.10.1 for the correction", "known_error": "Seven anion vacancies' levels were 0.2 eV from measured ones on average."}, "notes": ["VASP then ran DD-RSH-CAM on three of the defect's structures and on the perfect cell, with the atoms held. Those are the states that were stable in r²SCAN or might become so, and the hybrid hasn't tested any other charge. The valence-band top is the perfect cell's highest level, moved by r²SCAN's step from its k-point to the true top, and the gap of 5.8 eV is DD-RSH-CAM's by our DFT code. DD-RSH-CAM's share of exact exchange falls from 100% at short range to 27% at long range, which is the inverse of the crystal's electronic permittivity, and is half way between at 0.4 Å. Where a band edge is made of d levels whose shell isn't full, DD-RSH-CAM's gap can be far too wide: by 1 to 3 eV in the monoxides from MnO to NiO (Liu et al., 2020, J. Phys.: Condens. Matter 32, 015502). In our tests it is 0.7 eV too wide in TiO₂, whose shell is empty, and in LiCoO₂, whose cobalt has no moment, it is 6.5 eV where HSE06 gives 4.2.", "The remaining notes are on the crystal's structure and ground state.", "In a wide-gap oxide of Ti, V, Nb, Ta, Mo or W, the gap in r²SCAN is typically 0 to 15% below the measured edge of absorption, by our tests."], "caution": "Some of these results are doubtful; see the notes after them.", "structure": {"cell": {"a": 6.274, "b": 10.217, "c": 8.399, "beta": 95.21}, "sites": [["Ba", "4e", 0.2335, 0.1906, 0.0124], ["Mo", "4e", 0.2731, 0.5793, 0.2319], ["Se", "4e", 0.2084, 0.6025, 0.8243], ["O", "4e", 0.0611, 0.0173, 0.2254], ["O", "4e", 0.0834, 0.7388, 0.7409], ["O", "4e", 0.1058, 0.6137, 0.0043], ["O", "4e", 0.3114, 0.088, 0.6982], ["O", "4e", 0.3163, 0.5894, 0.4414], ["O", "4e", 0.4927, 0.153, 0.3258]], "relaxed_in": "r²SCAN", "starting_structure": "a calculated one from the Materials Project"}, "values": {"host_band_gap_eV": 5.81, "stable_charges": [2, 1, 0], "further_charges_may_be_stable": true, "transition_levels": [{"charges": "+2/+1", "above_valence_band_eV": 2.94, "below_conduction_band_eV": 2.87}, {"charges": "+1/0", "above_valence_band_eV": 3.4, "below_conduction_band_eV": 2.41}]}, "ground_state": {"method": "r²SCAN", "program": "our DFT code", "energy_above_hull_meV_per_atom": 0, "magnetic_order": "none"}, "notes_on_the_results": {"notes": ["From another starting structure this defect rearranged the whole cell, so a lower form exists, its energies are upper limits, and its levels may be wrong.", "Charges from +2 to 0 were calculated, in a supercell of 72 atoms whose images lie 10.0 Å apart. There, at one mean-value k-point, away from Γ, VASP relaxed eight defect structures with PBEsol, and then, with r²SCAN, the best at each charge that the defect held. A relaxation stops, often at its first step in the second functional, once it is predicted to gain under 4 meV more in the first or 8 meV in the second, and that gain is counted. One that runs out of steps may have up to 50 meV left. The size correction (after Kumagai and Oba) uses a static permittivity of 10.4 to 14.5 by axis. Of two sites it is on the one that is lowest at a charge of +2, by 0.21 eV in PBEsol. Its other charges were started only there, and on another site its levels may differ. Of the six sites that O has, only three were calculated.", "As the Fermi level rises through the gap, the defect's charge goes from +2 to +1, then 0. (+2/+1) lies 2.94 eV above the valence-band top and 2.87 eV below the conduction-band bottom. (+1/0) lies 3.40 eV above the valence-band top and 2.41 eV below the conduction-band bottom. No negative state was found to be stable in the gap.", "Counting from the valence-band top, the study from r²SCAN's energies, in HSE06's gap of 4.4 eV, has (+2/+1) at 1.84 eV; (+1/0) at 2.45 eV. That puts (+2/+1) 2.58 eV and (+1/0) 1.97 eV below HSE06's conduction-band bottom.", "At a charge of +2, its nearest Se (at first 1.70 Å away) moves by under 0.05 Å on average. At a charge of +1, with one unpaired electron and 57% of the atoms' spin on one Se, its nearest Se (at first 1.70 Å away) moves about 0.05 Å outwards. At a charge of 0, its nearest Se (at first 1.70 Å away) moves about 0.25 Å inwards.", "At a charge of +2, DD-RSH-CAM leaves a force of 2.7 eV/Å, net of any in the perfect cell, on an atom, so that state might gain up to some tenths of an eV by relaxing.", "It didn't settle on every site, so a lower one may have been missed. No run was made at a negative charge, since the search stops where PBEsol shows no level of the defect's own for more electrons, so such a state isn't ruled out."]}, "run_times": {"this_property": ["Our DFT code, r²SCAN DFPT permittivity and Born charges with their ground state (36 atoms, 24 k-points, further k-points of its own for the field's response): 37 s on 16 vCPUs (AMD EPYC).", "Our DFT code, RPA@r²SCAN dielectric matrix at one q-point with its ground state (36 atoms, 2 k-points, 2,237 empty bands, 100 eV screening cutoff): 2.7 min on 16 vCPUs (AMD EPYC).", "Our DFT code, DD-RSH-CAM single point (36 atoms, 12 k-points): 2.9 min on 16 vCPUs (AMD EPYC).", "Our DFT code, DD-RSH-CAM's screened stand-in single point with band energies (36 atoms, 12 k-points, bands at 2 k-points): 4.8 min on 16 vCPUs (AMD EPYC).", "Our DFT code, r²SCAN single point (36 atoms, 24 k-points): 34 s on 4 vCPUs (AMD EPYC).", "Our DFT code, HSE06 single point with band energies (36 atoms, 12 k-points, bands at 2 k-points): 4.0 min on 16 vCPUs (AMD EPYC).", "Our DFT code, r²SCAN single point with band energies (36 atoms, 45 k-points, bands at 4 k-points): 14 s on 16 vCPUs (AMD EPYC).", "Our DFT code, r²SCAN DFPT Γ-point phonons, permittivity and Born charges with their ground state (36 atoms, 24 k-points, further k-points of its own for the field's response): 2.3 min on 16 vCPUs (AMD EPYC).", "pydefect, finite-size charge corrections, 10 runs: 1 to 4 s each on 4 vCPUs, summing to 21 s.", "Its runs, timed or not, include those on the perfect crystal, and the semilocal search for the defect's structures."]}}